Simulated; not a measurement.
{"formula": "BaFe4O7", "space_group": "P6_3/m", "property": "altermagnetism and spin splitting", "method": {"name": "r²SCAN+U (U = 2.5 eV on Fe)", "program": "dft", "known_error": "Its classing of a given order agreed with a second analysis for all 137 antiferromagnets in our tests, and r²SCAN overstated the largest splitting by 40% in the one metal that we set against photoemission (Yang et al., arXiv:2405.12575)."}, "notes": ["A mean splitting is over a k-mesh with points where symmetry allows no splitting, which in our tests made it typically 5% too low, and can hide most of a small one.", "The search can miss an order that alternates from cell to cell, which would be no altermagnet. In our tests on 166 altermagnets that such a search had put below all other sorts of order, a missed one cut that lead by over 25% in a quarter of them, and lay below the altermagnet in two.", "The remaining notes are on the crystal's structure and ground state.", "In our tests on oxides, the gap in r²SCAN with a U missed measured ones by 0.5 eV on average, and was about as often too wide as too narrow.", "r²SCAN+U can choose the wrong magnetic order, or give one to a crystal that really has none."], "structure": {"cell": {"a": 5.163, "c": 13.835}, "sites": [["Ba", "2c", "1/3", "2/3", 0.25], ["Fe", "4e", 0, 0, 0.1156], ["Fe", "4f", "1/3", "2/3", 0.5083], ["O", "2a", 0, 0, 0.25], ["O", "12i", 0.0093, 0.3556, 0.0818]], "relaxed_in": "r²SCAN+U (U = 2.5 eV on Fe)", "starting_structure": "a measured one from the Crystallography Open Database"}, "values": {"is_altermagnet": true, "largest_spin_moment_within_a_sphere_μB": 3.95, "wave_type": "g", "mean_splitting_in_the_top_1_eV_of_filled_states_eV": 0.008, "mean_splitting_in_the_bottom_1_eV_of_empty_states_eV": 0.004, "largest_splitting_in_those_filled_states_eV": 0.058, "is_clearly_below_other_sorts_of_order": true, "best_other_order_less_best_altermagnet_meV_per_magnetic_atom": 47}, "ground_state": {"method": "r²SCAN+U", "program": "dft", "energy_above_hull_meV_per_atom": 0, "magnetic_order": "antiferromagnetic"}, "notes_on_the_results": {"notes": ["In the calculated order, spins are parallel out to 3.20 Å, and opposed in all of the Fe1–Fe2 pairs at 3.33 Å and in all at 3.44 Å. An element's sites are numbered as they come in the structure. The real crystal's pattern can be another.", "It is an altermagnet, of g-wave type. No translation or inversion takes one spin's atoms to the other's, but a sixfold screw rotation does. So the two spins' bands are split, with a sign that changes across four surfaces through Γ. Of the orders that were searched, the best that isn't an altermagnet lies 47 meV per Fe higher. That compares the best order of each sort on the structure and k-points of the search's rougher runs, and so leaves out what each gains by relaxing.", "The splittings leave out spin–orbit coupling, and are between each band and the same band of the other spin at its k-point. The largest splitting found in the top 1 eV of the filled states is 0.058 eV, between −0.95 and −0.90 eV from the valence top, at a point near k = (0.29, 0.29, 0.33). Bands are paired in order of energy, which understates a splitting where they cross. Here k is in the reciprocal axes of the conventional cell."]}}